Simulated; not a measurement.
{"series": "RhCl(CO)2* + Al* → Rh(CO)2* + AlCl* on Rh(111)", "what_changes": "the layer that covers the face", "about": "These values are gathered from the members' own records, and the series may have further members that aren't given here. A pair of members is compared in the methods that have both. The methods disagree on it if two put it in opposite orders, each by more than any stated margin, and it's otherwise too close to tell if one is within that margin. Signs are counted likewise. A percentage is null where the mean size is within the margin. Agreement between methods doesn't show that they're right.", "quantities": [{"quantity": "the top above the reactants, in eV", "methods_and_checks": ["Plane-wave PAW DFT. rev-vdW-DF2 made the structures and vibrations, from starts that learned potentials proposed, and r²SCAN+rVV10, optB88-vdW and RPBE are single points on those structures. optB88-vdW is close kin to rev-vdW-DF2, so their agreement shows little. RPBE has no dispersion, so it binds large fragments too weakly, to the slab and to each other. A star marks what is adsorbed. Energies are electronic, with no zero-point energy unless they say so. PET-MAD ran with D3 dispersion. A covered cell keeps its whole layer, and no barrier to getting through that is counted. Against 15 barriers of small molecules on Ru, Rh, Ir and NiAl, derived from measurements (three are those of functionals that match molecular beams, one of them RPBE), the mean absolute error was 0.41 eV (46% of the mean size) in rev-vdW-DF2, 0.50 (55%) in r²SCAN+rVV10, 0.35 (39%) in optB88-vdW and 0.16 (18%) in RPBE. On average rev-vdW-DF2 put the 7 from the gas 0.56 eV (77%) too low, the 5 splittings on the surface 0.29 eV (31%) too low and the 3 recombinations 0.28 eV (22%) too high. In rev-vdW-DF2, 29 differences between them of over 0.2 eV (0.87 on average) were 58% off, and 86% had the right sign. So rev-vdW-DF2 missed our pass mark (0.2 eV and 25%, with differences under 50% off and 85% right in sign). RPBE met it. Trends between faces are barely tested. No measured case had a halogen, a precursor or a large ligand, or was on Mo or a silicide. That check is of clean faces. Among spectators only two values were checked, water's binding among O on Ru and CO's barrier to burning among O on Rh (with 0.44 of a layer, against the measured 0.5), and the mean absolute error was 0.18 eV (20% of the mean size) in rev-vdW-DF2, 0.33 (37%) in r²SCAN+rVV10, 0.18 (21%) in optB88-vdW and 0.27 (30%) in RPBE. These are too few for a pass."], "members": [{"member": "none", "rev-vdW-DF2": 0.23, "r²SCAN+rVV10": 0.35, "optB88-vdW": 0.19, "RPBE": 0.16}, {"member": "Al*, 12 in the cell, or 11.9 a nm²", "note": "On the lowest proposed path DFT found no saddle, and its start relaxed straight to the products. Its own record lists doubts. ", "rev-vdW-DF2": 0.09, "r²SCAN+rVV10": -0.12, "optB88-vdW": 0.16, "RPBE": 0.04}], "agreement": {"margin": 0.05, "all methods but RPBE": {"on_each_member's_sign": {"agree": 1, "disagree": 1}, "on_each_pair's_order": {"agree": 0, "disagree": 0, "too_close_to_tell": 1}}, "all methods": {"on_each_member's_sign": {"agree": 1, "disagree": 1}, "on_each_pair's_order": {"agree": 0, "disagree": 0, "too_close_to_tell": 1}}, "r²SCAN+rVV10 against rev-vdW-DF2": {"on_each_member's_sign": {"agree": 1, "disagree": 1}, "on_each_pair's_order": {"agree": 1, "disagree": 0}, "mean_difference": -0.045, "mean_absolute_difference_as_percent_of_the_mean_size": 103.1, "mean_absolute_difference_in_changes_between_members_as_percent_of_their_mean_size": 235.7}, "optB88-vdW against rev-vdW-DF2": {"on_each_member's_sign": {"agree": 2, "disagree": 0}, "on_each_pair's_order": {"agree": 0, "disagree": 0, "too_close_to_tell": 1}, "mean_difference": 0.015, "mean_absolute_difference_as_percent_of_the_mean_size": 34.4, "mean_absolute_difference_in_changes_between_members_as_percent_of_their_mean_size": 78.6}, "RPBE against rev-vdW-DF2": {"on_each_member's_sign": {"agree": 1, "disagree": 0, "too_close_to_tell": 1}, "on_each_pair's_order": {"agree": 1, "disagree": 0}, "mean_difference": -0.06, "mean_absolute_difference_as_percent_of_the_mean_size": 37.5, "mean_absolute_difference_in_changes_between_members_as_percent_of_their_mean_size": 14.3}}}]}